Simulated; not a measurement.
{"formula": "DyCuPb", "space_group": "P6_3/mmc", "property": "plasma frequency and Fermi velocity", "method": {"name": "r²SCAN", "program": "Our DFT code and BoltzTraP2 26.3.1", "known_error": "In our tests on 28 metals, its plasma frequencies missed the measured ones by 13% in the median and were mostly too high, most of all in the magnets Fe and FeSn, at 1.7 and 2.6 times the measured."}, "notes": ["BoltzTraP2 interpolated the bands from 135 irreducible k-points. The sums over the Fermi surface are at 300 K, without spin–orbit coupling. The plasma frequency is Drude's, unscreened. All electrons are taken to have one mean free path λ, which isn't calculated. Correlations that make electrons heavier are left out.", "The remaining notes are on the crystal's structure and ground state.", "A real form can lie above another if it is made at high pressure or temperature. DFT can also misrank two forms, as r²SCAN puts rutile above anatase, and hcp Co above bcc.", "Dy is calculated as trivalent, with its 4f electrons held in the core, so their moment and levels are left out. Its PAW file is pslibrary's, regenerated with an added f projector that was set by agreement with VASP.", "The ground state's values with spin–orbit coupling are our DFT code's without it, plus the changes that VASP finds in r²SCAN, since our DFT code can't add it with our PAW files that hold 4f electrons in the core."], "structure": {"cell": {"a": 4.549, "c": 7.487}, "sites": [["Dy", "2a", 0, 0, 0], ["Cu", "2c", "1/3", "2/3", 0.25], ["Pb", "2d", "1/3", "2/3", 0.75]], "relaxed_in": "r²SCAN", "starting_structure": "a calculated one from the Materials Project"}, "values": {"plasma_frequency_eV": 3.09, "rms_fermi_velocity_1e5_m_per_s": 5.35, "resistivity_times_mean_free_path_1e-16_ohm_m2": 29.7, "lowest_plasma_frequency_eV": 2.22, "highest_plasma_frequency_eV": 3.45, "resistivity_times_mean_free_path_along_best_axis_1e-16_ohm_m2": 25.8, "resistivity_times_mean_free_path_along_worst_axis_1e-16_ohm_m2": 43.0}, "ground_state": {"method": "r²SCAN", "program": "our DFT code", "energy_above_hull_meV_per_atom": 94, "magnetic_order_without_4f_moments": "none"}, "notes_on_the_results": {"notes": ["The plasma frequency is 3.45 eV in the ab plane and 2.22 along c, with a root mean square of 3.09. On their own k-mesh, these sums have 0.29 states per eV and atom at the Fermi level.", "The resistivity times λ is 25.8 × 10⁻¹⁶ Ω m² in the ab plane and 43.0 along c, with a harmonic mean of 29.7.", "The remaining notes are on the crystal's structure and ground state.", "The crystal lies 94 meV per atom above another structure of this formula, one built by analogy with a form of DyAuPb, in space group F-43m."]}, "run_times": {"this_property": ["Our DFT code, r²SCAN single point with band energies, 2 runs (6 atoms, 486 k-points): 11 s (bands at 56 k-points) and 15 s (bands at 135 k-points) on 4 vCPUs (AMD EPYC).", "Our DFT code, r²SCAN single point with band energies (6 atoms, 486 k-points, bands at 320 k-points): 11 s on 16 vCPUs (AMD EPYC).", "BoltzTraP2, band interpolation and Boltzmann transport, 2 runs (6 atoms, 6 bands): 7 s (135 irreducible k-points) and 8 s (56 irreducible k-points) on 4 vCPUs (Intel Xeon).", "Together these used 5.7 vCPU-minutes."]}}